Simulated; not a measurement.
{"material": "amorphous SiO₂/largely crystalline HfO₂ with an oxide layer of 75% Sc and 25% Zr", "family": "dipole layers between amorphous silica and largely crystalline hafnia", "design": {"dopant": "Sc", "codopant": "Zr", "share": 25}, "added_cations_1e14_per_cm2": {"Sc": 5.44, "Zr": 1.81}, "method": "Learned potentials made this structure. NEP89 quenched the two films, and PET-MAD relaxed them, and then, with every mass set to 25 u, melted the middle of the stack at 5000 K, held it at 3200 K for 4.5 ps, cooled it to 1400 K in 9 ps and then to 100 K, and relaxed it. r²SCAN at 500 eV (PAW, Γ point, dipole correction) then relaxed it for up to 12 steps, towards 0.12 eV/Å. Atoms tagged 0 stayed where the potentials put them, and those tagged 2 moved as one body. The undoped stacks' and crystalline oxides' values were calculated beforehand in the DFT code, with the same PAW files. A threshold shift is the vacuum step of a blank, which is the same stack with a layer of HfO₂, less this stack's.", "check_against_measurements": "This method missed its check: for six elements, differences between mean shifts were 0.32 V off, where 0.25 was allowed and predicting no change gives 0.44. That supports a large change's direction, and not its size. The other quantities are unchecked. Measured with Sc alone, in other stacks: −0.05 V for a whole film of its oxide, with fixed charge taken out (Adachi et al., ECS Transactions 11(4), 157, 2007). No measured shift was compared for Zr.", "limits": "There is no silicon channel, gate metal or fixed charge, and the layer was put at the interface by hand. The potentials have no explicit long-range electrostatics. PET-MAD's energies favour large dipoles more than r²SCAN's do, so it probably exaggerates differences between layers. The slab's free faces can set its gap. The melt's height is fixed by an assumed volume for each oxide, which the added thickness mostly repeats.", "note": "This is one small glass. Its step scatters from glass to glass by 0.6 to 1.2 V, depending on the layer, so only the mean of many is a prediction. A state's shares are as the DFT code divides it among the atoms, and another division would give other shares.", "zero_of_the_shifts": "The blank only adds HfO₂ to HfO₂, which should shift nothing, yet its vacuum step lies 0.26 ± 0.05 V from that of the stack with no layer, for an unknown cause. So the zero of these shifts is unsure by about that much, and those from the blank were mostly more negative than the measured ones. This layer's mean shift is negative from the blank and positive from the stack with no layer, so the calculation doesn't show which way it moves a threshold.", "threshold_shift_of_all_cells_V": {"mean": -0.124, "standard_error": 0.065, "cells": 127, "mean_from_the_stack_with_no_layer": 0.14}, "r2SCAN": {"vacuum_step_hafnia_less_silica_eV": -2.049, "slab_gap_eV": 4.397, "highest_filled_state_shares": {"Si": 0.02, "O": 0.94, "Hf": 0.02, "Sc": 0.01, "Zr": 0.0}, "lowest_empty_state_shares": {"Si": 0.0, "O": 0.39, "Hf": 0.6, "Sc": 0.0, "Zr": 0.0}, "threshold_shift_V": 0.184, "largest_force_left_eV_per_angstrom": 0.19, "dopants": {"Sc": {"effective_coordination_number": 4.6, "oxygen_bond_angstrom": 2.056, "share_of_its_oxygens_on_Si": 0.64, "share_of_its_oxygens_on_Hf": 0.41}, "Zr": {"effective_coordination_number": 5.73, "oxygen_bond_angstrom": 2.106, "share_of_its_oxygens_on_Si": 0.46, "share_of_its_oxygens_on_Hf": 0.77}}, "Si_O_Si_bridges": 37, "oxygens_on_one_Si": 22, "O_O_bonds": 0}, "structure_from_the_learned_potentials": {"cell_angstrom": [10.5, 10.5, 29.0], "elements": "Si O O O O Si O Si O O O O O O O O Si O O O O Si Si O Si Si Si Si O O O O O O O O O Si O O O Si Si O O O Si O Si Si Si Si O O Si O O O O O O O Si Si O O Si Si O Si O O O O O O O Hf O O O O O O Hf Hf Hf Hf Hf Hf Hf O O Hf Hf Hf Hf Hf Hf Hf Hf Hf Hf O O O O O Hf O O O Hf O O Hf O O O O O O O O O O O O O Hf O O Hf O O O O O Hf O O O O O Sc O O Zr Zr Sc O O O Sc O O O Sc Sc O O O O O Sc", "tags": "000001100110010111111111100010001000000110111110011101001001010011111110221112121112121112222121111112212212211121221112221222122211222211122112111111111111111111111", "positions_angstrom": [[9.438, 1.567, 7.492], [3.667, 6.087, 7.651], [10.252, 8.343, 5.871], [7.912, 2.169, 7.644], [0.241, 3.894, 8.773], [0.616, 8.016, 12.117], [2.217, 6.05, 15.92], [0.986, 3.529, 7.399], [6.335, 0.138, 7.406], [6.284, 5.691, 11.932], [5.285, 0.444, 11.641], [3.45, 8.221, 9.174], [4.907, 9.695, 5.514], [1.836, 2.141, 10.414], [9.073, 8.654, 8.37], [3.402, 6.259, 12.17], [1.952, 5.576, 11.766], [7.067, 2.334, 11.249], [1.423, 5.684, 10.24], [7.634, 0.51, 13.197], [0.82, 6.43, 12.638], [6.164, 6.91, 10.914], [7.459, 2.12, 12.807], [7.349, 7.123, 16.265], [10.394, 5.077, 9.855], [6.342, 1.71, 7.761], [2.511, 9.424, 8.584], [1.383, 8.343, 6.074], [10.488, 8.847, 13.368], [2.467, 2.821, 7.522], [5.47, 8.047, 7.454], [5.261, 2.635, 6.945], [5.772, 5.609, 14.71], [9.355, 0.16, 6.711], [1.267, 4.969, 6.725], [10.402, 2.577, 6.636], [9.43, 6.233, 9.111], [3.481, 10.419, 5.926], [10.253, 1.352, 8.885], [1.706, 10.228, 9.684], [5.405, 6.442, 9.552], [2.72, 5.62, 6.404], [7.864, 3.277, 16.273], [9.776, 4.631, 11.295], [5.691, 1.741, 9.235], [5.117, 8.105, 11.514], [2.822, 2.577, 11.605], [7.583, 8.795, 6.126], [6.082, 9.27, 6.591], [5.59, 1.781, 10.823], [3.633, 7.91, 12.228], [9.02, 7.689, 9.69], [2.229, 6.995, 5.641], [10.434, 0.563, 11.463], [9.071, 9.065, 6.782], [2.196, 9.582, 5.356], [2.159, 8.441, 11.739], [1.453, 8.596, 7.68], [3.56, 4.339, 5.738], [7.564, 7.647, 10.448], [3.37, 10.364, 7.566], [10.128, 8.112, 10.831], [4.518, 7.212, 8.463], [3.714, 2.834, 6.425], [6.392, 2.969, 13.627], [6.719, 8.132, 13.886], [0.799, 5.346, 15.734], [6.28, 7.111, 15.009], [3.496, 4.053, 17.732], [0.738, 0.955, 10.121], [4.394, 2.92, 11.207], [3.457, 1.497, 5.495], [0.355, 9.912, 21.618], [3.86, 2.138, 21.826], [0.511, 1.417, 14.378], [1.73, 8.725, 19.924], [0.542, 2.158, 18.413], [7.358, 0.666, 23.207], [2.208, 3.447, 19.948], [7.354, 9.912, 21.62], [3.744, 4.02, 14.623], [5.552, 4.023, 19.899], [2.017, 1.988, 16.28], [5.606, 7.073, 23.638], [5.865, 7.767, 17.941], [3.858, 0.665, 23.205], [7.42, 4.697, 19.581], [7.639, 10.046, 19.558], [9.753, 0.37, 13.332], [2.106, 8.504, 22.102], [9.107, 3.257, 22.122], [9.105, 4.631, 23.591], [2.108, 1.816, 23.642], [0.326, 7.373, 19.385], [5.607, 8.503, 22.102], [0.492, 0.131, 19.544], [0.114, 1.155, 16.395], [2.629, 2.284, 18.149], [0.07, 8.542, 15.732], [3.668, 5.032, 19.491], [4.253, 10.262, 19.445], [7.356, 5.923, 23.217], [3.856, 5.923, 23.216], [4.225, 1.21, 17.772], [9.106, 7.072, 23.637], [5.605, 9.877, 23.569], [6.001, 0.743, 19.4], [2.104, 4.631, 23.591], [5.608, 3.255, 22.123], [9.001, 2.568, 13.108], [4.948, 7.492, 15.964], [9.042, 3.452, 20.058], [0.356, 5.922, 23.215], [9.494, 10.135, 15.349], [3.854, 4.663, 21.637], [0.357, 0.666, 23.205], [0.195, 4.723, 17.154], [7.102, 9.579, 17.639], [1.692, 5.854, 19.427], [0.355, 4.664, 21.636], [5.606, 4.631, 23.591], [7.357, 4.665, 21.636], [4.489, 6.354, 18.293], [0.357, 2.141, 21.827], [9.109, 9.876, 23.57], [2.105, 7.072, 23.636], [4.365, 9.256, 17.705], [3.857, 7.386, 21.82], [0.356, 7.386, 21.819], [9.107, 8.502, 22.102], [10.154, 7.568, 17.513], [9.501, 5.747, 19.233], [2.108, 3.255, 22.122], [9.108, 1.815, 23.644], [7.356, 7.386, 21.819], [7.358, 2.141, 21.828], [8.39, 4.476, 15.29], [7.234, 6.496, 18.737], [0.294, 4.133, 19.284], [5.609, 1.815, 23.644], [2.108, 9.878, 23.57], [5.253, 10.442, 15.189], [9.24, 8.608, 19.999], [3.852, 9.911, 21.617], [5.798, 9.796, 13.202], [9.104, 0.762, 19.657], [3.949, 8.668, 13.617], [5.928, 0.684, 16.91], [8.826, 5.975, 17.082], [5.221, 4.45, 13.156], [1.837, 9.178, 15.62], [7.837, 4.172, 17.667], [0.7, 4.236, 14.538], [9.56, 4.457, 13.31], [2.195, 4.023, 12.187], [6.447, 2.501, 16.329], [2.46, 0.764, 19.583], [4.033, 5.308, 16.106], [3.746, 9.112, 15.625], [0.34, 10.064, 17.649], [2.823, 1.653, 12.894], [5.655, 8.652, 19.916], [10.14, 6.471, 15.297], [8.943, 2.114, 16.439], [2.193, 2.741, 14.39]]}, "structure_after_r2SCAN": {"cell_angstrom": [10.5, 10.5, 29.0], "elements": "Si O O O O Si O Si O O O O O O O O Si O O O O Si Si O Si Si Si Si O O O O O O O O O Si O O O Si Si O O O Si O Si Si Si Si O O Si O O O O O O O Si Si O O Si Si O Si O O O O O O O Hf O O O O O O Hf Hf Hf Hf Hf Hf Hf O O Hf Hf Hf Hf Hf Hf Hf Hf Hf Hf O O O O O Hf O O O Hf O O Hf O O O O O O O O O O O O O Hf O O Hf O O O O O Hf O O O O O Sc O O Zr Zr Sc O O O Sc O O O Sc Sc O O O O O Sc", "tags": "000001100110010111111111100010001000000110111110011101001001010011111110221112121112121112222121111112212212211121221112221222122211222211122112111111111111111111111", "positions_angstrom": [[9.438, 1.567, 7.492], [3.667, 6.087, 7.651], [10.252, 8.343, 5.871], [7.912, 2.169, 7.644], [0.241, 3.894, 8.773], [0.691, 8.169, 11.978], [2.267, 6.595, 15.623], [0.986, 3.529, 7.399], [6.335, 0.138, 7.406], [6.341, 5.832, 11.93], [5.288, 0.62, 11.606], [3.45, 8.221, 9.174], [4.907, 9.695, 5.514], [1.886, 2.221, 10.37], [9.073, 8.654, 8.37], [3.444, 6.408, 12.084], [2.001, 5.709, 11.673], [7.08, 2.518, 11.217], [1.458, 5.76, 10.149], [7.656, 0.696, 13.141], [0.894, 6.604, 12.532], [6.193, 7.017, 10.881], [7.455, 2.305, 12.777], [7.491, 7.486, 16.099], [10.433, 5.112, 9.822], [6.342, 1.71, 7.761], [2.511, 9.424, 8.584], [1.383, 8.343, 6.074], [10.603, 9.057, 13.213], [2.467, 2.821, 7.522], [5.47, 8.047, 7.454], [5.261, 2.635, 6.945], [5.853, 5.887, 14.675], [9.355, 0.16, 6.711], [1.267, 4.969, 6.725], [10.402, 2.577, 6.636], [9.43, 6.233, 9.111], [3.481, 10.419, 5.926], [10.253, 1.352, 8.885], [1.732, 10.281, 9.665], [5.422, 6.469, 9.555], [2.72, 5.62, 6.404], [8.146, 3.59, 16.212], [9.859, 4.716, 11.283], [5.711, 1.772, 9.223], [5.161, 8.237, 11.43], [2.881, 2.716, 11.531], [7.583, 8.795, 6.126], [6.082, 9.27, 6.591], [5.614, 1.947, 10.789], [3.687, 8.061, 12.143], [9.038, 7.701, 9.664], [2.229, 6.995, 5.641], [10.48, 0.703, 11.426], [9.071, 9.065, 6.782], [2.196, 9.582, 5.356], [2.226, 8.6, 11.633], [1.453, 8.596, 7.68], [3.56, 4.339, 5.738], [7.597, 7.72, 10.421], [3.37, 10.364, 7.566], [10.164, 8.204, 10.745], [4.518, 7.212, 8.463], [3.714, 2.834, 6.425], [6.362, 3.111, 13.599], [6.826, 8.337, 13.687], [0.919, 5.716, 15.532], [6.399, 7.398, 14.878], [3.61, 4.568, 17.59], [0.794, 1.032, 10.082], [4.425, 3.092, 11.093], [3.457, 1.497, 5.495], [0.549, 10.487, 21.457], [4.053, 2.713, 21.665], [0.613, 1.676, 14.246], [2.123, 9.248, 19.806], [0.7, 2.733, 18.399], [7.552, 1.241, 23.046], [2.39, 4.05, 19.815], [7.548, 10.487, 21.458], [3.766, 4.382, 14.576], [5.719, 4.514, 19.754], [2.083, 2.364, 16.204], [5.8, 7.648, 23.476], [6.032, 8.22, 17.775], [4.051, 1.239, 23.044], [7.565, 5.17, 19.415], [7.742, 10.546, 19.386], [9.788, 0.657, 13.263], [2.3, 9.078, 21.941], [9.301, 3.831, 21.961], [9.299, 5.205, 23.43], [2.302, 2.391, 23.481], [0.558, 8.146, 19.074], [5.8, 9.078, 21.941], [0.548, 0.962, 19.543], [0.335, 1.318, 16.281], [2.762, 2.799, 18.035], [0.295, 8.764, 15.309], [3.794, 5.593, 19.352], [4.236, 10.656, 19.271], [7.55, 6.497, 23.056], [4.05, 6.498, 23.055], [4.243, 1.604, 17.573], [9.3, 7.646, 23.476], [5.799, 10.452, 23.408], [6.039, 1.133, 19.158], [2.298, 5.205, 23.43], [5.801, 3.83, 21.962], [9.003, 2.737, 13.084], [5.093, 7.878, 15.812], [9.258, 4.081, 19.919], [0.55, 6.497, 23.054], [9.65, 10.334, 15.261], [4.048, 5.238, 21.476], [0.551, 1.241, 23.044], [0.394, 5.203, 17.007], [7.238, 10.007, 17.457], [1.874, 6.494, 19.231], [0.549, 5.239, 21.474], [5.8, 5.206, 23.43], [7.551, 5.239, 21.475], [4.643, 6.836, 18.12], [0.55, 2.716, 21.666], [9.303, 10.45, 23.409], [2.299, 7.647, 23.474], [4.467, 9.646, 17.528], [4.05, 7.961, 21.659], [0.549, 7.96, 21.658], [9.3, 9.076, 21.941], [10.355, 8.066, 17.182], [9.753, 6.419, 19.013], [2.302, 3.83, 21.961], [9.301, 2.39, 23.483], [7.55, 7.96, 21.658], [7.552, 2.715, 21.667], [8.514, 4.727, 15.106], [7.399, 6.938, 18.56], [0.496, 4.801, 19.15], [5.803, 2.39, 23.483], [2.301, 10.452, 23.409], [5.286, 10.735, 15.042], [9.41, 9.164, 19.832], [4.045, 10.486, 21.456], [5.845, 10.006, 13.13], [9.103, 1.379, 19.555], [3.966, 8.828, 13.536], [5.97, 1.034, 16.782], [9.012, 6.45, 16.962], [5.274, 4.664, 13.159], [1.868, 9.8, 15.628], [8.11, 4.586, 17.541], [0.834, 4.526, 14.431], [9.623, 4.641, 13.286], [2.245, 4.161, 12.108], [6.756, 2.769, 16.297], [2.623, 1.382, 19.549], [4.1, 5.764, 15.961], [3.799, 9.457, 15.507], [0.504, 10.515, 17.864], [2.947, 1.851, 12.859], [5.828, 9.12, 19.752], [10.19, 6.734, 15.061], [9.293, 2.482, 16.338], [2.281, 3.008, 14.297]]}, "run_times": ["melt and quench of 2 cells with the learned potential PET-MAD, 64 runs (165 atoms): 1,986 to 4,777 s each on 4 vCPUs (AMD EPYC, Intel Xeon).", "r²SCAN relaxation, 128 runs (165 atoms): 116 to 967 s each on 16 vCPUs (AMD EPYC, Intel Xeon).", "HSE06 single point, 4 runs (165 atoms): 430 to 681 s each on 16 vCPUs (AMD EPYC)."]}